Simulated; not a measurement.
{"formula": "PdRu2O6", "space_group": "P321", "property": "orbital make-up of the electronic states", "method": {"name": "r²SCAN, with Löwdin's projections of the states", "program": "our DFT code", "known_error": "In our tests on 61 crystals, our DFT code and VASP agreed within 0.05 eV on a centre and 1 point on a share nine times in ten, but another choice of orbitals often changes a share by 10 to 60% of itself, and typically moves a centre by 0.1 eV, or by 0.3 for an early metal's d and 0.7 for a metal's p."}, "notes": ["Our DFT code projects the states on free atoms' orbitals, made orthogonal by Löwdin's method, and our own script averages over energy, so counts and shares are approximate.", "A shell's centre is the mean energy of the middle 80% of its filled states, over all its element's atoms, and its marks are the means around their 10% and 90% points. Its count includes its share of the bonds, so a formally empty shell has one too.", "What a shell has below the lowest energy that is counted, as in the 2s bands of N, O and F, is left out, so its count can be short.", "Energies are from the Fermi level, and states are counted down to −12 eV. A shell may have gaps between its marks, so its centre is a mean and needn't be a level. Weight in a distant band can pull a mark far out, and the centre too.", "Densities of states are of both spins, and are converged to about 5%, except beside narrow peaks and in dips. Those at the Fermi level are averaged over about 0.1 eV, so beside a steep edge they take in its tail.", "The rest of the states lies in shells that aren't named, such as most elements' outer s, or in no orbital, as between the atoms. Most metals' empty p shells aren't projected on, so their neighbours' counts and shares take in part of that weight.", "The remaining notes are on the crystal's structure and ground state.", "Without a U, r²SCAN can turn an insulating oxide or halide with moments into a metal.", "r²SCAN can give a metal moments that are too large, or that the real one lacks, and can choose the wrong order."], "caution": "The crystal's structure or ground state is in some doubt; see the notes after the results.", "structure": {"cell": {"a": 8.636, "c": 4.338}, "sites": [["Pd", "1a", 0, 0, 0], ["Pd", "2d", "1/3", "2/3", 0.4955], ["Ru", "3e", 0.3514, 0, 0], ["Ru", "3f", 0.6867, 0, 0.5], ["O", "6g", 0.1058, 0.5697, 0.2474], ["O", "6g", 0.1067, 0.2287, 0.2412], ["O", "6g", 0.2124, 0.4373, 0.7412]], "relaxed_in": "r²SCAN", "starting_structure": "a calculated one from the Alexandria database"}, "values": {"filled_shells": {"Pd 4d": {"electrons_per_atom": 8.0, "centre_eV": -4.37, "lower_mark_eV": -7.5, "upper_mark_eV": -1.6}, "Ru 4d": {"electrons_per_atom": 5.9, "centre_eV": -3.83, "lower_mark_eV": -7.7, "upper_mark_eV": -0.6}, "O 2p": {"electrons_per_atom": 4.8, "centre_eV": -4.79, "lower_mark_eV": -7.6, "upper_mark_eV": -1.5}}, "states_at_the_fermi_level_per_eV_per_atom": 0.33, "mean_states_per_eV_per_atom_in_ranges_from_the_fermi_level": {"−1.5 to 0 eV": 0.52, "−0.3 to 0 eV": 0.49, "0 to 0.3 eV": 0.45, "0 to 1.5 eV": 0.47}, "shares_at_the_fermi_level_percent": {"Ru 4d": 53, "O 2p": 36, "Pd 4d": 7, "the rest": 3}, "states_at_the_fermi_level_per_eV_per_atom_of_its_element": {"Pd 4d": 0.22, "Ru 4d": 0.8, "O 2p": 0.18}}, "ground_state": {"method": "r²SCAN", "program": "our DFT code", "energy_above_hull_meV_per_atom": 38, "magnetic_order": "ferrimagnetic"}, "notes_on_the_results": {"notes": ["Within 1.5 eV of the Fermi level the density of states, per eV and atom and averaged over about 0.1 eV, is highest (0.73) at +0.75 eV. Within 1.5 eV of the Fermi level it is lowest (0.22) at +0.55 eV.", "The remaining notes are on the crystal's structure and ground state.", "Its opposed Ru moments are equal, as in an antiferromagnet, and it counts as ferrimagnetic only because no symmetry relates their sites.", "The ground state leaves out spin–orbit coupling, which is strong on Ru, and can change or remove the moments, and with them the order and any gap."]}, "run_times": {"this_property": ["Our DFT code, r²SCAN single point with density of states (27 atoms, 200 k-points, 1,215-point k-mesh for the density of states, spin-polarised): 4.8 min on 16 vCPUs (Intel Xeon)."]}}